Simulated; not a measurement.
{"material": "amorphous SiO₂/largely crystalline HfO₂ with an oxide layer of 75% Cs and 25% Mg", "family": "dipole layers between amorphous silica and largely crystalline hafnia", "design": {"dopant": "Cs", "codopant": "Mg", "share": 25}, "added_cations_1e14_per_cm2": {"Cs": 5.44, "Mg": 1.81}, "method": "Learned potentials made this structure. NEP89 quenched the two films, and PET-MAD relaxed them, and then, with every mass set to 25 u, melted the middle of the stack at 5000 K, held it at 3200 K for 4.5 ps, cooled it to 1400 K in 9 ps and then to 100 K, and relaxed it. r²SCAN at 500 eV (PAW, Γ point, dipole correction) then relaxed it for up to 12 steps, towards 0.12 eV/Å. Atoms tagged 0 stayed where the potentials put them, and those tagged 2 moved as one body. The undoped stacks' and crystalline oxides' values were calculated beforehand in the DFT code, with the same PAW files. A threshold shift is the vacuum step of a blank, which is the same stack with a layer of HfO₂, less this stack's.", "check_against_measurements": "This method missed its check: for six elements, differences between mean shifts were 0.32 V off, where 0.25 was allowed and predicting no change gives 0.44. That supports a large change's direction, and not its size. The other quantities are unchecked. No measured shift was compared for Cs.", "limits": "There is no silicon channel, gate metal or fixed charge, and the layer was put at the interface by hand. The potentials have no explicit long-range electrostatics. PET-MAD's energies favour large dipoles more than r²SCAN's do, so it probably exaggerates differences between layers. The slab's free faces can set its gap. The melt's height is fixed by an assumed volume for each oxide, which the added thickness mostly repeats.", "note": "This is one small glass. Its step scatters from glass to glass by 0.6 to 1.2 V, depending on the layer, so only the mean of many is a prediction. A state's shares are as the DFT code divides it among the atoms, and another division would give other shares.", "zero_of_the_shifts": "The blank only adds HfO₂ to HfO₂, which should shift nothing, yet its vacuum step lies 0.26 ± 0.05 V from that of the stack with no layer, for an unknown cause. So the zero of these shifts is unsure by about that much, and those from the blank were mostly more negative than the measured ones.", "threshold_shift_of_all_cells_V": {"mean": -1.752, "standard_error": 0.116, "cells": 122, "mean_from_the_stack_with_no_layer": -1.481}, "r2SCAN": {"vacuum_step_hafnia_less_silica_eV": -0.484, "slab_gap_eV": 4.065, "highest_filled_state_shares": {"O": 0.94, "Si": 0.0, "Hf": 0.04, "Cs": 0.01, "Mg": 0.0}, "lowest_empty_state_shares": {"O": 0.47, "Si": 0.04, "Hf": 0.16, "Cs": 0.33, "Mg": 0.01}, "threshold_shift_V": -0.792, "largest_force_left_eV_per_angstrom": 0.12, "dopants": {"Cs": {"effective_coordination_number": 5.68, "oxygen_bond_angstrom": 3.069, "share_of_its_oxygens_on_Si": 0.48, "share_of_its_oxygens_on_Hf": 0.56}, "Mg": {"effective_coordination_number": 3.5, "oxygen_bond_angstrom": 1.962, "share_of_its_oxygens_on_Si": 0.71, "share_of_its_oxygens_on_Hf": 0.29}}, "Si_O_Si_bridges": 45, "oxygens_on_one_Si": 6, "O_O_bonds": 0}, "structure_from_the_learned_potentials": {"cell_angstrom": [10.5, 10.5, 30.0], "elements": "O O O O O O Si O Si Si Si O O O O O Si Si Si O O O O O O Si Si Si O O O Si O O O O Si O O O O Si O O O O Si Si O O Si Si O O Si O O O O O Si Si Si Si O O O Si O O O Si O O Hf O O Hf Hf Hf O O O Hf O O O O Hf O O O Hf O O Hf O O O O Hf O Hf O O Hf O O O O O O Hf Hf Hf O Hf Hf O O O Hf Hf O Hf O O O Hf O Hf O O O O O O O O Hf Hf O O Hf Cs Cs Cs O Mg O O Cs Cs O Cs O Mg", "tags": "0100011001001011101011011001110111101000011011110111000011000001101010102222111211211221221221212221112212222111221111111222111212112121212222111111111111111", "positions_angstrom": [[2.609, 7.785, 8.311], [6.872, 4.761, 11.627], [5.663, 5.964, 8.528], [4.306, 8.141, 6.363], [8.296, 1.01, 6.199], [7.25, 7.364, 12.314], [3.449, 9.602, 13.447], [8.242, 5.737, 7.523], [5.286, 4.387, 8.462], [9.961, 4.214, 11.931], [10.488, 8.053, 6.477], [6.395, 3.799, 7.452], [3.099, 3.0, 11.779], [2.153, 3.563, 5.743], [5.37, 3.659, 9.88], [1.133, 9.718, 9.611], [2.358, 4.419, 11.529], [8.825, 5.439, 6.036], [1.299, 8.158, 9.161], [3.838, 4.085, 7.8], [4.448, 1.102, 10.135], [3.157, 5.774, 11.872], [0.274, 1.742, 6.033], [7.588, 2.346, 10.65], [9.479, 0.38, 10.661], [6.728, 1.001, 6.53], [0.624, 3.317, 6.277], [9.277, 1.689, 13.744], [7.757, 6.673, 9.852], [2.678, 9.867, 14.819], [6.477, 1.127, 8.158], [5.617, 0.325, 9.31], [0.995, 4.42, 12.432], [8.216, 0.793, 12.751], [5.502, 2.403, 12.14], [6.797, 8.0, 7.547], [0.774, 3.412, 9.407], [1.538, 8.068, 5.959], [9.853, 0.628, 8.227], [2.889, 5.972, 6.288], [6.051, 10.086, 6.106], [3.005, 7.378, 11.441], [1.105, 1.834, 9.694], [4.785, 4.361, 5.383], [6.998, 0.294, 17.249], [1.954, 4.368, 9.954], [4.072, 1.716, 11.621], [0.182, 0.511, 9.576], [9.567, 6.902, 5.739], [9.985, 3.713, 10.368], [7.999, 0.851, 11.139], [7.732, 6.159, 11.42], [9.976, 4.324, 5.707], [4.895, 9.647, 8.427], [7.15, 6.618, 8.34], [6.222, 2.207, 5.546], [2.612, 8.361, 12.71], [1.575, 7.378, 10.556], [7.487, 4.775, 5.274], [0.604, 3.731, 7.831], [3.409, 4.463, 6.266], [5.507, 8.925, 7.109], [6.265, 3.812, 5.832], [6.374, 3.334, 11.105], [4.361, 7.909, 10.84], [0.049, 7.833, 8.129], [9.268, 3.178, 12.981], [2.859, 7.511, 6.727], [9.226, 5.663, 11.918], [9.984, 9.557, 6.128], [6.745, 10.374, 10.532], [9.77, 0.587, 6.62], [8.832, 3.647, 22.712], [1.839, 8.898, 22.719], [7.083, 10.312, 23.198], [3.583, 1.252, 24.726], [1.813, 5.018, 19.035], [3.428, 1.2, 18.579], [1.718, 3.42, 20.464], [5.334, 2.399, 24.3], [0.564, 7.8, 20.244], [5.392, 4.805, 19.074], [3.588, 8.943, 24.678], [0.073, 0.954, 19.08], [5.917, 7.53, 19.219], [1.836, 6.176, 22.91], [7.085, 6.503, 24.722], [3.637, 10.181, 21.168], [7.084, 5.062, 23.196], [1.835, 3.648, 22.715], [8.673, 1.794, 18.938], [5.338, 3.645, 22.713], [3.584, 10.311, 23.201], [5.28, 2.2, 18.695], [8.834, 8.896, 22.716], [7.058, 5.879, 19.481], [0.086, 6.503, 24.724], [5.333, 0.925, 22.912], [7.085, 1.253, 24.722], [0.104, 10.268, 21.014], [8.84, 0.169, 16.526], [3.401, 4.907, 21.129], [8.834, 2.4, 24.297], [3.586, 3.694, 24.672], [7.095, 9.866, 20.728], [1.837, 7.647, 24.302], [1.835, 0.926, 22.911], [0.084, 1.254, 24.724], [3.586, 6.501, 24.722], [3.467, 2.366, 20.455], [4.942, 10.165, 18.973], [1.903, 10.244, 18.9], [0.085, 10.313, 23.2], [3.585, 5.062, 23.196], [9.042, 8.864, 20.461], [0.25, 1.154, 14.038], [5.169, 3.481, 20.494], [1.924, 9.294, 20.626], [8.982, 9.03, 15.661], [3.147, 1.52, 16.708], [8.471, 4.545, 18.927], [5.335, 7.648, 24.298], [1.835, 2.399, 24.3], [0.084, 8.944, 24.675], [5.137, 8.827, 20.44], [3.275, 7.751, 20.327], [7.034, 4.812, 21.136], [8.834, 0.923, 22.91], [1.849, 6.255, 20.519], [5.333, 8.897, 22.713], [6.732, 0.859, 19.112], [8.447, 7.114, 20.15], [5.335, 6.174, 22.907], [0.198, 0.839, 16.998], [7.082, 8.945, 24.672], [10.459, 2.401, 20.658], [7.085, 3.696, 24.674], [6.883, 2.292, 20.699], [0.082, 3.695, 24.671], [0.084, 5.063, 23.197], [8.835, 7.648, 24.301], [8.836, 6.175, 22.91], [0.331, 4.989, 21.141], [8.632, 3.31, 20.479], [10.077, 8.598, 12.97], [3.688, 4.497, 16.939], [5.933, 8.287, 16.17], [5.012, 9.227, 13.54], [1.625, 0.833, 15.52], [9.306, 9.747, 18.689], [8.479, 1.707, 15.162], [0.944, 8.105, 16.937], [10.144, 3.838, 16.682], [3.475, 0.539, 12.537], [5.544, 1.569, 15.002], [1.603, 2.312, 18.756], [5.812, 8.539, 11.913]]}, "structure_after_r2SCAN": {"cell_angstrom": [10.5, 10.5, 30.0], "elements": "O O O O O O Si O Si Si Si O O O O O Si Si Si O O O O O O Si Si Si O O O Si O O O O Si O O O O Si O O O O Si Si O O Si Si O O Si O O O O O Si Si Si Si O O O Si O O O Si O O Hf O O Hf Hf Hf O O O Hf O O O O Hf O O O Hf O O Hf O O O O Hf O Hf O O Hf O O O O O O Hf Hf Hf O Hf Hf O O O Hf Hf O Hf O O O Hf O Hf O O O O O O O O Hf Hf O O Hf Cs Cs Cs O Mg O O Cs Cs O Cs O Mg", "tags": "0100011001001011101011011001110111101000011011110111000011000001101010102222111211211221221221212221112212222111221111111222111212112121212222111111111111111", "positions_angstrom": [[2.609, 7.785, 8.311], [6.86, 4.778, 11.613], [5.663, 5.964, 8.528], [4.306, 8.141, 6.363], [8.296, 1.01, 6.199], [7.175, 7.386, 12.305], [3.334, 9.696, 13.41], [8.242, 5.737, 7.523], [5.286, 4.387, 8.462], [9.903, 4.272, 11.87], [10.488, 8.053, 6.477], [6.395, 3.799, 7.452], [3.104, 3.065, 11.762], [2.153, 3.563, 5.743], [5.348, 3.679, 9.879], [1.127, 9.734, 9.606], [2.316, 4.456, 11.526], [8.825, 5.439, 6.036], [1.295, 8.171, 9.157], [3.838, 4.085, 7.8], [4.427, 1.145, 10.083], [3.075, 5.818, 11.943], [0.274, 1.742, 6.033], [7.56, 2.366, 10.571], [9.442, 0.392, 10.642], [6.728, 1.001, 6.53], [0.624, 3.317, 6.277], [9.137, 1.784, 13.645], [7.749, 6.695, 9.846], [2.522, 10.034, 14.738], [6.477, 1.127, 8.158], [5.597, 0.337, 9.295], [0.937, 4.417, 12.401], [8.101, 0.835, 12.691], [5.49, 2.409, 12.099], [6.797, 8.0, 7.547], [0.754, 3.441, 9.407], [1.538, 8.068, 5.959], [9.853, 0.628, 8.227], [2.889, 5.972, 6.288], [6.051, 10.086, 6.106], [2.934, 7.414, 11.464], [1.067, 1.864, 9.728], [4.785, 4.361, 5.383], [6.812, 0.538, 17.073], [1.934, 4.405, 9.948], [4.048, 1.759, 11.572], [0.167, 0.525, 9.585], [9.567, 6.902, 5.739], [9.942, 3.799, 10.302], [7.952, 0.875, 11.085], [7.694, 6.194, 11.416], [9.976, 4.324, 5.707], [4.895, 9.647, 8.427], [7.15, 6.618, 8.34], [6.222, 2.207, 5.546], [2.517, 8.42, 12.699], [1.53, 7.378, 10.546], [7.487, 4.775, 5.274], [0.604, 3.731, 7.831], [3.409, 4.463, 6.266], [5.507, 8.925, 7.109], [6.265, 3.812, 5.832], [6.368, 3.349, 11.084], [4.295, 7.918, 10.855], [0.049, 7.833, 8.129], [9.136, 3.25, 12.855], [2.859, 7.511, 6.727], [9.201, 5.736, 11.897], [9.984, 9.557, 6.128], [6.713, 10.388, 10.499], [9.77, 0.587, 6.62], [8.595, 4.098, 22.447], [1.602, 9.349, 22.454], [6.846, 10.762, 22.933], [3.346, 1.703, 24.461], [1.592, 5.478, 18.749], [3.201, 1.619, 18.352], [1.489, 3.875, 20.196], [5.097, 2.85, 24.035], [0.331, 8.237, 20.002], [5.185, 5.222, 18.75], [3.351, 9.394, 24.412], [-0.14, 1.384, 18.855], [5.692, 7.955, 19.021], [1.599, 6.627, 22.645], [6.848, 6.953, 24.457], [3.39, 10.638, 20.906], [6.847, 5.512, 22.931], [1.598, 4.099, 22.45], [8.439, 2.185, 18.712], [5.1, 4.096, 22.448], [3.347, 10.762, 22.936], [5.061, 2.616, 18.404], [8.597, 9.346, 22.451], [6.847, 6.299, 19.196], [-0.151, 6.953, 24.459], [5.096, 1.375, 22.647], [6.848, 1.704, 24.457], [-0.127, 10.711, 20.759], [8.676, 0.362, 16.416], [3.176, 5.352, 20.856], [8.596, 2.85, 24.032], [3.349, 4.144, 24.406], [6.868, 10.3, 20.477], [1.6, 8.098, 24.037], [1.598, 1.376, 22.646], [-0.153, 1.704, 24.459], [3.349, 6.951, 24.457], [3.247, 2.829, 20.171], [4.696, 10.592, 18.737], [1.684, 10.666, 18.652], [-0.152, 10.763, 22.935], [3.348, 5.512, 22.931], [8.813, 9.27, 20.236], [0.109, 1.244, 13.882], [4.944, 3.938, 20.209], [1.694, 9.728, 20.379], [8.832, 9.213, 15.549], [2.928, 1.895, 16.466], [8.248, 4.946, 18.65], [5.098, 8.099, 24.033], [1.598, 2.849, 24.035], [-0.153, 9.395, 24.41], [4.896, 9.264, 20.201], [3.045, 8.2, 20.067], [6.792, 5.264, 20.855], [8.597, 1.374, 22.644], [1.625, 6.695, 20.253], [5.096, 9.347, 22.448], [6.491, 1.276, 18.878], [8.233, 7.533, 19.878], [5.098, 6.624, 22.642], [-0.017, 1.196, 16.79], [6.845, 9.395, 24.407], [10.232, 2.854, 20.399], [6.848, 4.146, 24.409], [6.636, 2.728, 20.449], [-0.155, 4.146, 24.406], [-0.153, 5.514, 22.932], [8.598, 8.099, 24.036], [8.598, 6.626, 22.645], [0.11, 5.436, 20.872], [8.396, 3.73, 20.221], [10.004, 8.722, 12.949], [3.441, 4.869, 16.598], [5.895, 8.435, 16.059], [4.888, 9.298, 13.523], [1.454, 1.052, 15.381], [9.118, 10.131, 18.46], [8.319, 1.906, 15.028], [0.772, 8.29, 16.868], [9.829, 4.194, 16.401], [3.398, 0.582, 12.439], [5.361, 1.772, 14.966], [1.375, 2.741, 18.505], [5.726, 8.557, 11.95]]}, "run_times": ["melt and quench of 2 cells with the learned potential PET-MAD, 64 runs (157 atoms): 2,923 to 5,324 s each on 4 vCPUs (AMD EPYC, Intel Xeon).", "r²SCAN relaxation, 126 runs (157 atoms): 111 to 1,093 s each on 16 vCPUs (AMD EPYC, Intel Xeon).", "HSE06 single point, 4 runs (157 atoms): 379 to 848 s each on 16 vCPUs (AMD EPYC, Intel Xeon)."]}